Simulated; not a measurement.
{"series": "The ions of RuMe₃₋ₙFₙ, in the gas", "what_changes": "the number of Me ligands that F replaces, n", "about": "These values are gathered from the members' own records, and the series may have further members that aren't given here. A pair of members is compared in the methods that have both. The methods disagree on it if two put it in opposite orders, each by more than any stated margin, and it's otherwise too close to tell if one is within that margin. Signs are counted likewise. A percentage is null where the mean size is within the margin. Agreement between methods doesn't show that they're right.", "quantities": [{"quantity": "the vertical ionisation energy, in eV", "methods_and_checks": ["Single points in PySCF, in a triple-zeta basis with diffuse functions (quadruple zeta for CCSD(T)), on ωB97X-D3(BJ) structures, with a shared spin–orbit shift and, unless the value is vertical, zero-point energy. A member may never have been made. The check that follows covers only the members that are marked as within it. On 24 measured vertical ionisation energies of transition metals' compounds (d⁰ and d¹⁰ halides and oxides, metallocenes and two carbonyls), ωB97M-V is off by a mean of 0.22 eV (2.3%), which passes the limit of 5% that was set beforehand, as do its trends."], "members": [{"member": "RuMe3", "ωB97M-V": 7.55, "PBE0-D3(BJ)": 7.37, "r²SCAN-D4": 7.29, "B2GP-PLYP-D3(BJ)": 7.48, "CCSD(T)": 7.49}, {"member": "RuMeF2", "ωB97M-V": 9.88, "PBE0-D3(BJ)": 9.68, "r²SCAN-D4": 9.39, "B2GP-PLYP-D3(BJ)": 9.77, "CCSD(T)": 9.75}, {"member": "RuF3", "ωB97M-V": 11.12, "PBE0-D3(BJ)": 10.87, "r²SCAN-D4": 10.43, "B2GP-PLYP-D3(BJ)": 10.84, "CCSD(T)": 10.9}], "agreement": {"margin": 0.05, "all methods": {"on_each_member's_sign": {"agree": 3, "disagree": 0}, "on_each_pair's_order": {"agree": 3, "disagree": 0}}, "PBE0-D3(BJ) against ωB97M-V": {"on_each_member's_sign": {"agree": 3, "disagree": 0}, "on_each_pair's_order": {"agree": 3, "disagree": 0}, "mean_difference": -0.21, "mean_absolute_difference_as_percent_of_the_mean_size": 2.2, "mean_absolute_difference_in_changes_between_members_as_percent_of_their_mean_size": 2.0}, "r²SCAN-D4 against ωB97M-V": {"on_each_member's_sign": {"agree": 3, "disagree": 0}, "on_each_pair's_order": {"agree": 3, "disagree": 0}, "mean_difference": -0.48, "mean_absolute_difference_as_percent_of_the_mean_size": 5.0, "mean_absolute_difference_in_changes_between_members_as_percent_of_their_mean_size": 12.0}, "B2GP-PLYP-D3(BJ) against ωB97M-V": {"on_each_member's_sign": {"agree": 3, "disagree": 0}, "on_each_pair's_order": {"agree": 3, "disagree": 0}, "mean_difference": -0.153, "mean_absolute_difference_as_percent_of_the_mean_size": 1.6, "mean_absolute_difference_in_changes_between_members_as_percent_of_their_mean_size": 5.9}, "CCSD(T) against ωB97M-V": {"on_each_member's_sign": {"agree": 3, "disagree": 0}, "on_each_pair's_order": {"agree": 3, "disagree": 0}, "mean_difference": -0.137, "mean_absolute_difference_as_percent_of_the_mean_size": 1.4, "mean_absolute_difference_in_changes_between_members_as_percent_of_their_mean_size": 4.5}}}, {"quantity": "the adiabatic ionisation energy, in eV", "methods_and_checks": ["Single points in PySCF, in a triple-zeta basis with diffuse functions (quadruple zeta for CCSD(T)), on ωB97X-D3(BJ) structures, with a shared spin–orbit shift and, unless the value is vertical, zero-point energy. A member may never have been made. Each ion has the lowest form that any start reached. Other isomers weren't searched for, and may lie lower. The check that follows covers only the members that are marked as within it. On 23 measured adiabatic ionisation energies of transition metals' compounds (small oxides, carbonyls, Cp compounds and three monofluorides), ωB97M-V is off by a mean of 0.22 eV (2.9%), which passes the limit of 5% that was set beforehand, as do its trends."], "members": [{"member": "RuMe3", "ωB97M-V": 7.41, "PBE0-D3(BJ)": 7.27, "r²SCAN-D4": 7.19, "B2GP-PLYP-D3(BJ)": 7.32, "CCSD(T)": 7.37}, {"member": "RuMeF2", "note": "The triplet of RuMeF2⁺ lies too close to its quintet to be sure of its spin.", "ωB97M-V": 9.76, "PBE0-D3(BJ)": 9.55, "r²SCAN-D4": 9.29, "B2GP-PLYP-D3(BJ)": 9.64, "CCSD(T)": 9.64}, {"member": "RuF3", "note": "The methods disagree on the spin of RuF3⁺: the quintet is lower in PBE0-D3(BJ) and r²SCAN-D4, by up to 0.10 eV. The relaxed RuF3⁺ is taken as the triplet in every method.", "ωB97M-V": 10.71, "PBE0-D3(BJ)": 10.6, "r²SCAN-D4": 10.34, "B2GP-PLYP-D3(BJ)": 10.59, "CCSD(T)": 10.69}], "agreement": {"margin": 0.05, "all methods": {"on_each_member's_sign": {"agree": 3, "disagree": 0}, "on_each_pair's_order": {"agree": 3, "disagree": 0}}, "PBE0-D3(BJ) against ωB97M-V": {"on_each_member's_sign": {"agree": 3, "disagree": 0}, "on_each_pair's_order": {"agree": 3, "disagree": 0}, "mean_difference": -0.153, "mean_absolute_difference_as_percent_of_the_mean_size": 1.6, "mean_absolute_difference_in_changes_between_members_as_percent_of_their_mean_size": 3.0}, "r²SCAN-D4 against ωB97M-V": {"on_each_member's_sign": {"agree": 3, "disagree": 0}, "on_each_pair's_order": {"agree": 3, "disagree": 0}, "mean_difference": -0.353, "mean_absolute_difference_as_percent_of_the_mean_size": 3.8, "mean_absolute_difference_in_changes_between_members_as_percent_of_their_mean_size": 7.6}, "B2GP-PLYP-D3(BJ) against ωB97M-V": {"on_each_member's_sign": {"agree": 3, "disagree": 0}, "on_each_pair's_order": {"agree": 3, "disagree": 0}, "mean_difference": -0.11, "mean_absolute_difference_as_percent_of_the_mean_size": 1.2, "mean_absolute_difference_in_changes_between_members_as_percent_of_their_mean_size": 0.9}, "CCSD(T) against ωB97M-V": {"on_each_member's_sign": {"agree": 3, "disagree": 0}, "on_each_pair's_order": {"agree": 3, "disagree": 0}, "mean_difference": -0.06, "mean_absolute_difference_as_percent_of_the_mean_size": 0.6, "mean_absolute_difference_in_changes_between_members_as_percent_of_their_mean_size": 3.0}}}, {"quantity": "the adiabatic electron affinity, in eV", "methods_and_checks": ["Single points in PySCF, in a triple-zeta basis with diffuse functions (quadruple zeta for CCSD(T)), on ωB97X-D3(BJ) structures, with a shared spin–orbit shift and, unless the value is vertical, zero-point energy. A member may never have been made. Each ion has the lowest form that any start reached. Other isomers weren't searched for, and may lie lower. The check that follows covers only the members that are marked as within it. On 36 measured adiabatic electron affinities of transition metals' compounds (mostly oxides and carbonyls, with only two halides), ωB97M-V is off by a mean of 0.20 eV (9.8%), which passes the limit of 12% that was set beforehand, as do its trends."], "members": [{"member": "RuMe3", "ωB97M-V": 0.88, "PBE0-D3(BJ)": 0.76, "r²SCAN-D4": 0.81, "B2GP-PLYP-D3(BJ)": 0.9, "CCSD(T)": 1.02}, {"member": "RuMeF2", "ωB97M-V": 1.94, "PBE0-D3(BJ)": 1.75, "r²SCAN-D4": 1.74, "B2GP-PLYP-D3(BJ)": 1.88, "CCSD(T)": 1.91}, {"member": "RuF3", "ωB97M-V": 2.99, "PBE0-D3(BJ)": 2.79, "r²SCAN-D4": 2.67, "B2GP-PLYP-D3(BJ)": 3.02, "CCSD(T)": 3.11}], "agreement": {"margin": 0.05, "all methods": {"on_each_member's_sign": {"agree": 3, "disagree": 0}, "on_each_pair's_order": {"agree": 3, "disagree": 0}}, "PBE0-D3(BJ) against ωB97M-V": {"on_each_member's_sign": {"agree": 3, "disagree": 0}, "on_each_pair's_order": {"agree": 3, "disagree": 0}, "mean_difference": -0.17, "mean_absolute_difference_as_percent_of_the_mean_size": 8.8, "mean_absolute_difference_in_changes_between_members_as_percent_of_their_mean_size": 3.8}, "r²SCAN-D4 against ωB97M-V": {"on_each_member's_sign": {"agree": 3, "disagree": 0}, "on_each_pair's_order": {"agree": 3, "disagree": 0}, "mean_difference": -0.197, "mean_absolute_difference_as_percent_of_the_mean_size": 10.2, "mean_absolute_difference_in_changes_between_members_as_percent_of_their_mean_size": 11.8}, "B2GP-PLYP-D3(BJ) against ωB97M-V": {"on_each_member's_sign": {"agree": 3, "disagree": 0}, "on_each_pair's_order": {"agree": 3, "disagree": 0}, "mean_difference": -0.00333, "mean_absolute_difference_as_percent_of_the_mean_size": 1.9, "mean_absolute_difference_in_changes_between_members_as_percent_of_their_mean_size": 4.3}, "CCSD(T) against ωB97M-V": {"on_each_member's_sign": {"agree": 3, "disagree": 0}, "on_each_pair's_order": {"agree": 3, "disagree": 0}, "mean_difference": 0.0767, "mean_absolute_difference_as_percent_of_the_mean_size": 5.0, "mean_absolute_difference_in_changes_between_members_as_percent_of_their_mean_size": 8.1}}}, {"quantity": "the peak of the total cross section for ionisation by electrons, in Å²", "methods_and_checks": ["The binary-encounter-Bethe (BEB) model, on PySCF's Hartree–Fock orbitals with its threshold moved to DFT's ionisation energy, or on G₀W₀'s levels from ωB97X-D3(BJ). Both have core potentials beyond Ne. On 1 measured peak cross section of a transition metal's compound, BEB on Hartree–Fock's levels is off by 0.30 Å² (2.0%), but that is too few to judge."], "members": [{"member": "RuMe3", "BEB on Hartree–Fock's levels": 15.5, "BEB on G₀W₀'s levels": 18.0}, {"member": "RuMeF2", "BEB on Hartree–Fock's levels": 8.97, "BEB on G₀W₀'s levels": 11.1}, {"member": "RuF3", "BEB on Hartree–Fock's levels": 6.84, "BEB on G₀W₀'s levels": 8.69}], "agreement": {"BEB on G₀W₀'s levels against BEB on Hartree–Fock's levels": {"on_each_member's_sign": {"agree": 3, "disagree": 0}, "on_each_pair's_order": {"agree": 3, "disagree": 0}, "mean_difference": 2.16, "mean_absolute_difference_as_percent_of_the_mean_size": 20.7, "mean_absolute_difference_in_changes_between_members_as_percent_of_their_mean_size": 7.5}}}, {"quantity": "the mean static electronic polarisability, in Å³", "methods_and_checks": ["ωB97M-V without its VV10 term, in PySCF, with all electrons in x2c-TZVPPall and diffuse functions. The polarisability is the electronic part alone, from the dipole in small static fields. The check that follows covers only the members that are marked as within it. On 16 measured polarisabilities (of hydrides, halides, three metallocenes and OsO4), ωB97M-V is off by a mean of 0.31 Å³ (3.6%), which passes the limit of 6% that was set beforehand, as do its trends."], "members": [{"member": "RuMe3", "ωB97M-V": 12.8}, {"member": "RuMeF2", "ωB97M-V": 7.38}, {"member": "RuF3", "ωB97M-V": 5.25}]}]}